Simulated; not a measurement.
{"material": "In on AlGaAs₂(110)", "family": "semiconductors under one contact", "design": {"semiconductor": "AlGaAs2", "face": "(110)", "contact": "In"}, "name": "In on AlGaAs₂(110)", "semiconductor": "AlGaAs2", "semiconductor_face": "(110)", "contact": "In", "contact_structure": "body-centred tetragonal", "contact_space_group": "I4/mmm", "spin": "none, so any magnetic order is left out", "terminating_element": null, "segregated_element": null, "method": "Periodic cells of alternating semiconductor and contact, each with two interfaces and its own orientation of the contact, which takes the strain. The learned potential PET-MAD chose each cell's endings and arrangement. Our DFT code then relaxed all but the semiconductor's middle in r²SCAN (PAW, 480 eV). A barrier joins r²SCAN's Fermi level to the bulk's HSE06 band edges through the electrostatic potential in that middle, with spin–orbit coupling in the valence edge. It and the interface energy are means of the cell's two interfaces. The interface energy is against the bulk semiconductor and the strained contact, whose strain energy is the learned potential's, at the chemical potentials given, which are in the middle of any range that is left free, and against the pure element for any added atoms. That with no reservoir has each cell at the potentials that favour it least, of those that the two crystals allow with the difference between the two mixed elements held as given. A relaxation has settled once its forces are under 0.12 eV/Å and the next step promises under 0.03 eV, or once they are under 0.35 eV/Å and two steps have gained under 0.03 eV.", "check_against_measurements": {"summary": "The calculated electron barriers were compared with 84 published values, for cleanly laid metals and a few silicides on 16 semiconductors, and their difference between two semiconductors under one contact was 0.42 eV off (root mean square), or 0.38 eV without two partly finished cases. Diamond, SiC, GaN and ZnO were then set aside, as their barriers had been 0.6 to 1.2 eV off in separate checks of changing the contact, and on the other eleven it was 0.30 eV off, against 0.58 eV for predicting none, with barriers that were 0.16 eV too low on average, and nearly 0.4 eV on ZnS, ZnTe and CdTe. The difference between two contacts on one III–V crystal was worse than predicting none, and so was that between two nitrides or other such compounds on Si or Ge. On Ge, counting a later comparison, six of the seven contacts that were calculated under 0.35 eV measure 0.49 to 0.60. The ordered alloys, InAs, GaSb, AlSb, AlP, BP, BAs, BeTe, CdSe, the polar faces of CdS, compound contacts on any of these but Si and Ge, hole barriers, interface energies and the effect of changing the face are unchecked.", "properties": {"electron barrier": {"bar": "missed, with an error in a change of 0.42 eV, against a bar of 0.40 and 1.50 for predicting no change, once two partly finished cases are counted", "least_change_taken_as_resolved": "0.45 eV"}}, "failed": {"a barrier's change between two contacts on one III–V crystal": "an error in a change of 0.22 eV, against a bar of 0.40 and 0.17 for predicting no change", "a barrier's change between two nitrides or other such compounds on Si or Ge": "an error in a change of 0.36 eV, against a bar of 0.40 and 0.26 for predicting no change"}}, "notes": ["arsenic's chemical potential is against its layers as r²SCAN relaxed them, which lie much further apart than in grey arsenic", "every interface is clean and at 0 K; the search lets the outer 3 to 4 Å of each crystal mix, which for a reactive metal can take up most or all of the contact, as that may be only 11 Å thick", "the search is short and can miss the lowest arrangement, and the barriers have no image lowering or band bending", "the k-mesh is shifted to leave out the zone's centre, so states at a band's very edge aren't sampled; a negative barrier means that the Fermi level lies in the band, and its size is rough", "VASP supplied the band edges' small steps from the k-mesh to the true extrema, and the spin–orbit shift", "the two mixed elements' chemical potentials differ as the energies of formation of AlAs and GaAs do, or as nearly as the contact allows", "AlGaAs₂ is an ordered crystal, which stands for the alloy with equal parts", "a parent compound's calculated gap is 0.2 to 0.4 eV too narrow, so this crystal's is probably narrower than the real alloy's"], "caution": "Some of these results are doubtful; see the notes after them.", "electron_barrier_eV": 1.14, "hole_barrier_eV": 0.6, "hse06_band_gap_eV": 1.74, "interface_energy_J_per_m2": 0.25, "interface_energy_with_no_reservoir_J_per_m2": 0.54, "values_are": "means over the cells", "cells_without_a_result": 0, "barrier_standard_error_eV": 0.07, "barrier_standard_error_is": "from the 0.14 eV by which such a contact's cells usually scatter", "chemical_potentials_against_the_elements_eV": {"Al": -0.79, "Ga": -0.45, "As": -0.45, "In": 0.0}, "cells": [{"contact_face": "(110)", "contact_strains_percent": [4.7, -5.3], "area_angstrom2": 45.5, "formula": "Al10As26Ga12In26", "electron_barrier_eV": 1.13, "hole_barrier_eV": 0.61, "interface_energy_J_per_m2": 0.22, "k_mesh": [4, 4, 1], "largest_force_eV_per_angstrom": 0.074, "relaxation_settled": true, "thickest_mixed_layer_angstrom": 0.1, "contact_atoms": 26, "contact_atoms_over_3.6_angstrom_from_the_semiconductors": 18, "structure_from_the_learned_potential": {"lattice_angstrom": [[4.015, 5.667, 0.0], [-4.015, 5.667, 0.0], [0.957, 0.906, 40.13]], "species": ["In", "In", "In", "In", "In", "In", "In", "In", "In", "As", "As", "As", "As", "Ga", "Ga", "Al", "Al", "As", "As", "Ga", "As", "Ga", "As", "Al", "Al", "As", "As", "Ga", "As", "Ga", "As", "Al", "Al", "As", "As", "Ga", "As", "Ga", "As", "Al", "Al", "As", "As", "Ga", "As", "Ga", "As", "As", "As", "Al", "Al", "Ga", "Ga", "As", "As", "As", "As", "In", "In", "In", "In", "In", "In", "In", "In", "In", "In", "In", "In", "In", "In", "In", "In", "In"], "cartesian_positions_angstrom": [[0.539, 1.381, -17.121], [1.205, 4.937, -16.379], [-0.724, 8.477, -16.455], [-1.871, 4.512, -16.168], [2.223, 7.541, -14.91], [-0.328, 6.335, -14.028], [-3.31, 6.28, -14.101], [-2.003, 8.425, -12.347], [1.966, 8.548, -12.162], [-0.044, 10.187, -12.224], [0.027, 4.475, -12.161], [-1.995, 7.097, -10.031], [2.01, 7.073, -9.998], [0.011, 11.346, -10.049], [0.001, 5.667, -10.016], [-2.003, 8.501, -8.03], [2.005, 8.512, -8.019], [-0.001, 9.912, -8.044], [0.003, 4.234, -8.027], [4.015, 5.667, -6.022], [-2.007, 7.089, -6.022], [0.0, 5.667, -6.022], [2.007, 7.089, -6.022], [2.007, 2.833, -4.015], [2.007, 8.5, -4.015], [0.0, 9.911, -4.015], [0.0, 4.245, -4.015], [4.015, 5.667, -2.007], [-2.007, 7.089, -2.007], [0.0, 5.667, -2.007], [2.007, 7.089, -2.007], [-2.007, 8.5, 0.0], [2.007, 8.5, 0.0], [0.0, 9.911, 0.0], [0.0, 4.245, 0.0], [4.015, 5.667, 2.007], [-2.007, 7.089, 2.007], [0.0, 5.667, 2.007], [2.007, 7.089, 2.007], [-2.007, 8.5, 4.015], [2.007, 8.5, 4.015], [0.0, 9.911, 4.015], [0.0, 4.245, 4.015], [4.015, 5.667, 6.022], [-2.007, 7.089, 6.022], [0.0, 5.667, 6.022], [2.007, 7.089, 6.022], [-0.002, 9.906, 8.03], [-0.004, 4.241, 8.045], [-2.011, 8.511, 8.014], [2.004, 8.499, 8.034], [-0.01, 11.346, 10.018], [0.002, 5.665, 10.055], [-2.008, 7.066, 9.987], [2.002, 7.1, 10.043], [0.022, 10.163, 12.156], [-0.043, 4.492, 12.23], [-2.018, 8.544, 12.137], [1.992, 8.428, 12.362], [0.588, 6.336, 14.062], [3.546, 6.221, 14.11], [-1.985, 7.532, 14.86], [2.07, 4.43, 16.182], [-0.737, 2.911, 16.474], [-3.006, 4.975, 16.575], [-0.197, 6.259, 17.064], [0.534, 8.656, 18.896], [-0.518, 4.25, 19.443], [2.694, 6.293, 18.578], [-2.487, 7.514, 18.803], [0.178, 6.697, 21.338], [-1.307, 2.666, 21.908], [2.32, 4.247, 20.807], [-2.902, 5.495, 21.163]]}, "structure_relaxed_in_r2scan": {"lattice_angstrom": [[4.015, 5.667, 0.0], [-4.015, 5.667, 0.0], [1.088, 1.021, 40.159]], "species": ["In", "In", "In", "In", "In", "In", "In", "In", "In", "As", "As", "As", "As", "Ga", "Ga", "Al", "Al", "As", "As", "Ga", "As", "Ga", "As", "Al", "Al", "As", "As", "Ga", "As", "Ga", "As", "Al", "Al", "As", "As", "Ga", "As", "Ga", "As", "Al", "Al", "As", "As", "Ga", "As", "Ga", "As", "As", "As", "Al", "Al", "Ga", "Ga", "As", "As", "As", "As", "In", "In", "In", "In", "In", "In", "In", "In", "In", "In", "In", "In", "In", "In", "In", "In", "In"], "cartesian_positions_angstrom": [[0.498, 1.432, -16.995], [1.264, 4.913, -16.447], [-0.726, 8.441, -16.397], [-1.897, 4.547, -16.151], [2.189, 7.576, -14.921], [-0.326, 6.23, -14.126], [-3.351, 6.299, -14.031], [-2.034, 8.39, -12.368], [2.035, 8.581, -12.162], [-0.051, 10.14, -12.222], [0.074, 4.517, -12.124], [-2.0, 7.095, -10.007], [2.037, 7.078, -9.989], [0.024, 11.328, -10.046], [0.01, 5.704, -9.995], [-2.002, 8.507, -8.026], [2.02, 8.513, -8.018], [0.008, 9.911, -8.039], [0.01, 4.25, -8.024], [4.015, 5.667, -6.022], [-2.007, 7.089, -6.022], [0.0, 5.667, -6.022], [2.007, 7.089, -6.022], [2.007, 2.833, -4.015], [2.007, 8.5, -4.015], [0.0, 9.911, -4.015], [0.0, 4.245, -4.015], [4.015, 5.667, -2.007], [-2.007, 7.089, -2.007], [0.0, 5.667, -2.007], [2.007, 7.089, -2.007], [-2.007, 8.5, 0.0], [2.007, 8.5, 0.0], [0.0, 9.911, 0.0], [0.0, 4.245, 0.0], [4.015, 5.667, 2.007], [-2.007, 7.089, 2.007], [0.0, 5.667, 2.007], [2.007, 7.089, 2.007], [-2.007, 8.5, 4.015], [2.007, 8.5, 4.015], [0.0, 9.911, 4.015], [0.0, 4.245, 4.015], [4.015, 5.667, 6.022], [-2.007, 7.089, 6.022], [0.0, 5.667, 6.022], [2.007, 7.089, 6.022], [-0.006, 9.901, 8.016], [-0.01, 4.244, 8.041], [-2.018, 8.509, 8.015], [2.001, 8.497, 8.033], [-0.019, 11.333, 9.994], [-0.017, 5.662, 10.05], [-2.027, 7.06, 9.973], [1.993, 7.071, 10.012], [0.024, 10.111, 12.113], [-0.083, 4.498, 12.228], [-2.062, 8.553, 12.133], [1.988, 8.376, 12.367], [0.595, 6.312, 14.109], [3.584, 6.126, 14.114], [-1.989, 7.545, 14.852], [1.996, 4.421, 16.17], [-0.898, 2.839, 16.4], [-3.028, 5.059, 16.646], [-0.176, 6.243, 17.091], [0.602, 8.606, 18.888], [-0.536, 4.213, 19.413], [2.747, 6.272, 18.558], [-2.494, 7.578, 18.757], [0.242, 6.637, 21.302], [-1.281, 2.809, 21.916], [2.42, 4.268, 20.786], [-2.876, 5.675, 21.255]]}}, {"contact_face": "(110)", "contact_strains_percent": [5.0, -5.5], "area_angstrom2": 68.3, "formula": "Al21As45Ga19In36", "electron_barrier_eV": 1.22, "hole_barrier_eV": 0.52, "interface_energy_J_per_m2": 0.23, "k_mesh": [4, 4, 1], "largest_force_eV_per_angstrom": 0.045, "relaxation_settled": true, "thickest_mixed_layer_angstrom": 0.1, "contact_atoms": 36, "contact_atoms_over_3.6_angstrom_from_the_semiconductors": 24, "structure_from_the_learned_potential": {"lattice_angstrom": [[4.015, 5.667, 0.0], [-8.029, 5.667, 0.0], [-2.993, -0.619, 43.354]], "species": ["In", "In", "In", "In", "In", "In", "In", "In", "In", "In", "As", "As", "As", "In", "In", "Al", "Al", "Al", "As", "As", "As", "As", "As", "As", "Ga", "Ga", "Ga", "Al", "Al", "Al", "As", "As", "As", "Ga", "As", "Ga", "As", "Ga", "As", "Al", "Al", "Al", "As", "As", "As", "Ga", "As", "Ga", "As", "Ga", "As", "Al", "Al", "Al", "As", "As", "As", "Ga", "As", "Ga", "As", "Ga", "As", "Al", "Al", "Al", "As", "As", "As", "Ga", "As", "Ga", "As", "Ga", "As", "As", "As", "As", "Al", "Al", "Al", "Ga", "Ga", "Ga", "As", "As", "As", "As", "As", "Al", "As", "Al", "Al", "Ga", "As", "In", "As", "As", "In", "In", "In", "In", "In", "In", "In", "In", "In", "In", "In", "In", "In", "In", "In", "In", "In", "In", "In", "In", "In", "In", "In"], "cartesian_positions_angstrom": [[-3.316, 1.884, -18.393], [1.522, 4.411, -18.298], [-4.356, 7.438, -18.392], [-6.022, 4.878, -17.704], [-0.333, 1.244, -18.046], [-1.721, 5.437, -17.683], [0.106, 3.122, -15.834], [-4.009, 8.806, -15.869], [-3.993, 3.144, -15.9], [0.013, 5.578, -14.314], [-1.983, 7.424, -14.342], [-2.0, 1.739, -14.312], [-6.009, 7.376, -14.285], [-3.979, 5.572, -14.355], [-4.024, 11.231, -14.307], [-2.008, 2.833, -12.077], [-1.992, 8.512, -12.09], [-6.018, 8.499, -12.065], [0.002, 4.24, -11.999], [-4.003, 4.26, -12.017], [-4.008, 9.904, -11.994], [2.011, 7.083, -10.062], [-2.0, 7.09, -10.075], [-6.018, 7.081, -10.057], [0.003, 5.667, -10.012], [-4.012, 11.331, -10.009], [-4.007, 5.67, -10.018], [-2.007, 2.826, -8.043], [-2.003, 8.493, -8.046], [-6.022, 8.494, -8.04], [0.0, 4.236, -8.017], [-4.013, 9.9, -8.015], [-4.012, 4.238, -8.021], [-4.015, 5.667, -6.022], [-2.007, 7.089, -6.022], [4.015, 5.667, -6.022], [-6.022, 7.089, -6.022], [0.0, 5.667, -6.022], [-2.007, 1.422, -6.022], [-2.007, 8.5, -4.015], [2.007, 2.833, -4.015], [-2.007, 2.833, -4.015], [-4.015, 4.245, -4.015], [-4.015, 9.911, -4.015], [0.0, 4.245, -4.015], [-4.015, 5.667, -2.007], [-2.007, 7.089, -2.007], [4.015, 5.667, -2.007], [-6.022, 7.089, -2.007], [0.0, 5.667, -2.007], [-2.007, 1.422, -2.007], [-2.007, 8.5, 0.0], [-6.022, 8.5, 0.0], [-2.007, 2.833, 0.0], [-4.015, 4.245, 0.0], [-4.015, 9.911, 0.0], [0.0, 4.245, 0.0], [-4.015, 5.667, 2.007], [-2.007, 7.089, 2.007], [4.015, 5.667, 2.007], [-6.022, 7.089, 2.007], [0.0, 5.667, 2.007], [-2.007, 1.422, 2.007], [-2.007, 8.5, 4.015], [-6.022, 8.5, 4.015], [-2.007, 2.833, 4.015], [-4.015, 4.245, 4.015], [-4.015, 9.911, 4.015], [0.0, 4.245, 4.015], [-4.015, 5.667, 6.022], [-2.007, 7.089, 6.022], [4.015, 5.667, 6.022], [-6.022, 7.089, 6.022], [0.0, 5.667, 6.022], [-2.007, 1.422, 6.022], [-4.022, 4.236, 8.014], [-4.014, 9.911, 8.031], [-0.002, 4.243, 8.029], [-2.012, 8.495, 8.029], [-2.01, 2.832, 8.034], [-6.024, 8.5, 8.043], [-4.038, 5.664, 10.014], [0.004, 5.668, 10.037], [-4.011, 11.338, 10.039], [-2.022, 7.063, 10.021], [2.014, 7.09, 10.046], [-6.028, 7.108, 10.074], [-4.043, 4.208, 11.98], [-4.005, 9.931, 12.053], [-2.035, 8.477, 12.014], [0.002, 4.267, 12.07], [-2.016, 2.854, 12.042], [-6.005, 8.513, 12.107], [-0.006, 5.79, 13.998], [-2.013, 7.169, 14.103], [-4.085, 5.501, 14.286], [1.933, 7.256, 14.147], [-5.993, 7.326, 14.279], [-4.01, 11.286, 14.372], [-1.815, 9.07, 15.985], [-2.77, 3.382, 16.019], [-5.017, 9.098, 16.102], [0.053, 4.565, 16.396], [-0.218, 7.242, 17.99], [2.465, 5.629, 18.257], [-4.188, 7.418, 18.385], [0.488, 2.156, 18.026], [-2.368, 5.024, 18.509], [-2.316, 10.654, 18.426], [-4.452, 9.558, 20.662], [-1.738, 7.846, 20.517], [0.31, 4.555, 20.204], [-6.95, 7.162, 20.973], [-4.579, 5.123, 20.96], [-2.348, 2.476, 20.272], [1.001, 3.864, 23.144], [-4.785, 7.285, 23.281], [-1.828, 5.386, 22.328], [2.601, 6.524, 22.718], [-2.807, 9.799, 23.246], [0.096, 8.503, 23.128]]}, "structure_relaxed_in_r2scan": {"lattice_angstrom": [[4.015, 5.667, 0.0], [-8.029, 5.667, 0.0], [-2.937, -0.787, 43.406]], "species": ["In", "In", "In", "In", "In", "In", "In", "In", "In", "In", "As", "As", "As", "In", "In", "Al", "Al", "Al", "As", "As", "As", "As", "As", "As", "Ga", "Ga", "Ga", "Al", "Al", "Al", "As", "As", "As", "Ga", "As", "Ga", "As", "Ga", "As", "Al", "Al", "Al", "As", "As", "As", "Ga", "As", "Ga", "As", "Ga", "As", "Al", "Al", "Al", "As", "As", "As", "Ga", "As", "Ga", "As", "Ga", "As", "Al", "Al", "Al", "As", "As", "As", "Ga", "As", "Ga", "As", "Ga", "As", "As", "As", "As", "Al", "Al", "Al", "Ga", "Ga", "Ga", "As", "As", "As", "As", "As", "Al", "As", "Al", "Al", "Ga", "As", "In", "As", "As", "In", "In", "In", "In", "In", "In", "In", "In", "In", "In", "In", "In", "In", "In", "In", "In", "In", "In", "In", "In", "In", "In", "In"], "cartesian_positions_angstrom": [[-3.445, 1.892, -18.367], [1.65, 4.595, -18.188], [-4.433, 7.394, -18.415], [-6.03, 4.732, -17.953], [-0.292, 1.424, -18.237], [-1.769, 5.332, -17.743], [0.037, 3.131, -15.861], [-4.011, 8.798, -15.875], [-3.979, 3.185, -15.867], [0.021, 5.558, -14.272], [-1.977, 7.405, -14.356], [-1.996, 1.737, -14.313], [-6.013, 7.38, -14.312], [-4.0, 5.574, -14.271], [-4.028, 11.217, -14.288], [-1.992, 2.826, -12.074], [-1.991, 8.492, -12.096], [-6.01, 8.489, -12.076], [0.013, 4.23, -11.957], [-4.002, 4.232, -11.965], [-4.004, 9.894, -11.968], [2.018, 7.079, -10.056], [-1.998, 7.082, -10.068], [-6.013, 7.078, -10.057], [0.009, 5.672, -9.996], [-4.005, 11.334, -10.001], [-4.005, 5.671, -9.999], [-2.002, 2.828, -8.04], [-2.002, 8.492, -8.045], [-6.018, 8.494, -8.041], [0.006, 4.242, -8.013], [-4.009, 9.906, -8.014], [-4.009, 4.241, -8.015], [-4.015, 5.667, -6.022], [-2.007, 7.089, -6.022], [4.015, 5.667, -6.022], [-6.022, 7.089, -6.022], [0.0, 5.667, -6.022], [-2.007, 1.422, -6.022], [-2.007, 8.5, -4.015], [2.007, 2.833, -4.015], [-2.007, 2.833, -4.015], [-4.015, 4.245, -4.015], [-4.015, 9.911, -4.015], [0.0, 4.245, -4.015], [-4.015, 5.667, -2.007], [-2.007, 7.089, -2.007], [4.015, 5.667, -2.007], [-6.022, 7.089, -2.007], [0.0, 5.667, -2.007], [-2.007, 1.422, -2.007], [-2.007, 8.5, 0.0], [-6.022, 8.5, 0.0], [-2.007, 2.833, 0.0], [-4.015, 4.245, 0.0], [-4.015, 9.911, 0.0], [0.0, 4.245, 0.0], [-4.015, 5.667, 2.007], [-2.007, 7.089, 2.007], [4.015, 5.667, 2.007], [-6.022, 7.089, 2.007], [0.0, 5.667, 2.007], [-2.007, 1.422, 2.007], [-2.007, 8.5, 4.015], [-6.022, 8.5, 4.015], [-2.007, 2.833, 4.015], [-4.015, 4.245, 4.015], [-4.015, 9.911, 4.015], [0.0, 4.245, 4.015], [-4.015, 5.667, 6.022], [-2.007, 7.089, 6.022], [4.015, 5.667, 6.022], [-6.022, 7.089, 6.022], [0.0, 5.667, 6.022], [-2.007, 1.422, 6.022], [-4.034, 4.251, 8.019], [-4.025, 9.923, 8.035], [-0.011, 4.252, 8.029], [-2.024, 8.502, 8.026], [-2.022, 2.84, 8.028], [-6.035, 8.504, 8.042], [-4.057, 5.687, 10.009], [-0.014, 5.679, 10.032], [-4.031, 11.352, 10.039], [-2.038, 7.076, 10.022], [1.995, 7.098, 10.037], [-6.05, 7.12, 10.079], [-4.067, 4.224, 11.954], [-4.034, 9.954, 12.046], [-2.064, 8.502, 12.009], [-0.021, 4.279, 12.052], [-2.042, 2.872, 12.022], [-6.027, 8.53, 12.113], [-0.046, 5.804, 13.988], [-2.052, 7.18, 14.088], [-4.128, 5.519, 14.275], [1.886, 7.278, 14.118], [-6.04, 7.336, 14.29], [-4.083, 11.302, 14.39], [-1.874, 9.078, 15.999], [-2.834, 3.388, 16.005], [-5.076, 9.122, 16.112], [-0.038, 4.585, 16.393], [-0.279, 7.216, 17.943], [2.521, 5.63, 18.219], [-4.139, 7.505, 18.416], [0.502, 2.224, 18.012], [-2.414, 4.967, 18.542], [-2.276, 10.743, 18.428], [-4.336, 9.689, 20.747], [-1.766, 7.835, 20.5], [0.352, 4.574, 20.155], [-6.914, 7.211, 20.89], [-4.556, 5.075, 20.947], [-2.445, 2.359, 20.252], [1.005, 3.663, 23.098], [-4.836, 6.98, 23.322], [-1.672, 5.448, 22.314], [2.683, 6.332, 22.619], [-2.583, 9.441, 23.267], [0.46, 8.576, 23.121]]}}, {"contact_face": "(112)", "contact_strains_percent": [1.0, -3.5], "area_angstrom2": 45.5, "formula": "Al14As30Ga12In24", "electron_barrier_eV": 1.11, "hole_barrier_eV": 0.63, "interface_energy_J_per_m2": 0.3, "k_mesh": [6, 4, 1], "largest_force_eV_per_angstrom": 0.07, "relaxation_settled": true, "thickest_mixed_layer_angstrom": 0.2, "contact_atoms": 24, "contact_atoms_over_3.6_angstrom_from_the_semiconductors": 14, "structure_from_the_learned_potential": {"lattice_angstrom": [[0.0, 5.667, 0.0], [-8.029, 0.0, 0.0], [3.547, 2.535, 42.734]], "species": ["In", "In", "In", "In", "In", "As", "As", "In", "Al", "As", "Al", "As", "As", "As", "Ga", "Ga", "Al", "Al", "As", "As", "Ga", "As", "Ga", "As", "Al", "Al", "As", "As", "Ga", "As", "Ga", "As", "Al", "Al", "As", "As", "Ga", "As", "Ga", "As", "Al", "Al", "As", "As", "Ga", "As", "Ga", "As", "As", "As", "Al", "Al", "Ga", "Ga", "As", "As", "As", "Al", "As", "Al", "In", "As", "As", "In", "In", "In", "In", "In", "In", "In", "In", "In", "In", "In", "In", "In", "In", "In", "In", "In"], "cartesian_positions_angstrom": [[-5.186, 0.84, -17.338], [0.102, 4.465, -17.018], [-2.414, 2.585, -16.816], [-5.09, 3.657, -15.876], [0.02, 5.628, -14.359], [-2.005, 1.617, -14.283], [-6.051, 1.74, -14.183], [-4.058, 5.705, -14.095], [-1.986, 2.828, -12.118], [0.006, 4.257, -12.065], [-6.035, 2.844, -12.013], [-4.005, 4.197, -11.951], [-1.998, 1.434, -10.079], [-6.023, 1.403, -10.037], [-0.011, 5.663, -10.04], [-3.997, 5.672, -10.0], [-2.002, 2.828, -8.045], [-6.026, 2.83, -8.036], [-0.002, 4.241, -8.033], [-4.012, 4.234, -8.015], [-4.015, 0.0, -6.022], [-6.022, 1.422, -6.022], [0.0, 0.0, -6.022], [-2.007, 1.422, -6.022], [-6.022, 2.833, -4.015], [-2.007, 2.833, -4.015], [-4.015, 4.245, -4.015], [0.0, 4.245, -4.015], [-4.015, 0.0, -2.007], [-6.022, 1.422, -2.007], [0.0, 0.0, -2.007], [-2.007, 1.422, -2.007], [-6.022, 2.833, 0.0], [-2.007, 2.833, 0.0], [-4.015, 4.245, 0.0], [0.0, 4.245, 0.0], [-4.015, 0.0, 2.007], [-6.022, 1.422, 2.007], [0.0, 0.0, 2.007], [-2.007, 1.422, 2.007], [-6.022, 2.833, 4.015], [-2.007, 2.833, 4.015], [-4.015, 4.245, 4.015], [0.0, 4.245, 4.015], [-4.015, 0.0, 6.022], [-6.022, 1.422, 6.022], [0.0, 0.0, 6.022], [-2.007, 1.422, 6.022], [-0.001, 4.232, 8.012], [-4.02, 4.239, 8.031], [-2.015, 2.828, 8.036], [-6.021, 2.826, 8.043], [-8.02, 5.67, 9.998], [-4.033, 5.663, 10.039], [-2.015, 1.402, 10.039], [-6.021, 1.432, 10.078], [-8.029, 4.2, 11.954], [-2.031, 2.847, 12.012], [-4.019, 4.259, 12.063], [-6.01, 2.828, 12.114], [-0.057, 5.716, 14.092], [-2.056, 1.744, 14.183], [-6.031, 1.624, 14.281], [-4.012, 5.626, 14.352], [-1.037, 3.63, 15.881], [-6.378, 2.644, 16.809], [-3.898, 4.498, 17.014], [-1.136, 0.8, 17.321], [-1.526, 3.547, 18.958], [-6.617, 5.348, 18.683], [-4.053, 1.579, 18.581], [-6.879, 2.464, 20.471], [-4.225, 4.337, 20.577], [-1.517, 0.62, 20.52], [-4.355, 1.496, 22.157], [-1.567, 3.369, 22.222], [-6.951, 5.229, 22.253], [-1.88, 0.484, 23.76], [-7.026, 2.224, 24.121], [-4.49, 4.166, 24.147]]}, "structure_relaxed_in_r2scan": {"lattice_angstrom": [[0.0, 5.667, 0.0], [-8.029, 0.0, 0.0], [2.694, 2.569, 42.766]], "species": ["In", "In", "In", "In", "In", "As", "As", "In", "Al", "As", "Al", "As", "As", "As", "Ga", "Ga", "Al", "Al", "As", "As", "Ga", "As", "Ga", "As", "Al", "Al", "As", "As", "Ga", "As", "Ga", "As", "Al", "Al", "As", "As", "Ga", "As", "Ga", "As", "Al", "Al", "As", "As", "Ga", "As", "Ga", "As", "As", "As", "Al", "Al", "Ga", "Ga", "As", "As", "As", "Al", "As", "Al", "In", "As", "As", "In", "In", "In", "In", "In", "In", "In", "In", "In", "In", "In", "In", "In", "In", "In", "In", "In"], "cartesian_positions_angstrom": [[-5.064, 0.952, -17.586], [0.166, 4.18, -16.763], [-2.362, 2.498, -16.635], [-4.998, 3.716, -16.042], [-0.013, 5.672, -14.31], [-2.085, 1.552, -14.148], [-6.099, 1.807, -14.285], [-4.183, 5.696, -14.102], [-2.033, 2.86, -12.071], [-0.022, 4.26, -12.047], [-6.07, 2.823, -12.052], [-4.064, 4.212, -11.941], [-2.026, 1.434, -10.058], [-6.056, 1.408, -10.045], [-0.034, 5.668, -10.039], [-4.033, 5.685, -10.0], [-2.017, 2.835, -8.036], [-6.04, 2.834, -8.039], [-0.015, 4.25, -8.031], [-4.026, 4.245, -8.014], [-4.015, 0.0, -6.022], [-6.022, 1.422, -6.022], [0.0, 0.0, -6.022], [-2.007, 1.422, -6.022], [-6.022, 2.833, -4.015], [-2.007, 2.833, -4.015], [-4.015, 4.245, -4.015], [0.0, 4.245, -4.015], [-4.015, 0.0, -2.007], [-6.022, 1.422, -2.007], [0.0, 0.0, -2.007], [-2.007, 1.422, -2.007], [-6.022, 2.833, 0.0], [-2.007, 2.833, 0.0], [-4.015, 4.245, 0.0], [0.0, 4.245, 0.0], [-4.015, 0.0, 2.007], [-6.022, 1.422, 2.007], [0.0, 0.0, 2.007], [-2.007, 1.422, 2.007], [-6.022, 2.833, 4.015], [-2.007, 2.833, 4.015], [-4.015, 4.245, 4.015], [0.0, 4.245, 4.015], [-4.015, 0.0, 6.022], [-6.022, 1.422, 6.022], [0.0, 0.0, 6.022], [-2.007, 1.422, 6.022], [0.021, 4.229, 8.006], [-3.999, 4.235, 8.029], [-1.994, 2.821, 8.038], [-5.998, 2.82, 8.044], [-7.979, 5.66, 9.99], [-3.993, 5.638, 10.046], [-1.981, 1.375, 10.03], [-5.976, 1.408, 10.067], [-7.965, 4.178, 11.924], [-1.957, 2.812, 12.01], [-3.952, 4.222, 12.062], [-5.954, 2.794, 12.11], [0.02, 5.634, 14.098], [-1.925, 1.727, 14.197], [-5.96, 1.559, 14.257], [-3.896, 5.655, 14.312], [-0.889, 3.587, 15.912], [-6.182, 2.805, 16.673], [-3.716, 4.507, 17.0], [-0.978, 0.818, 17.28], [-1.455, 3.63, 18.951], [-6.624, 5.348, 18.846], [-3.972, 1.582, 18.574], [-6.798, 2.563, 20.277], [-4.067, 4.463, 20.591], [-1.494, 0.76, 20.365], [-4.644, 1.794, 22.423], [-1.319, 3.428, 22.145], [-7.124, 5.589, 22.368], [-2.142, 0.553, 23.465], [-7.612, 2.18, 24.484], [-5.184, 4.221, 24.316]]}}, {"contact_face": "(001)", "contact_strains_percent": [1.0, -4.8], "area_angstrom2": 91.0, "formula": "Al22As53Ga24In54", "electron_barrier_eV": 1.08, "hole_barrier_eV": 0.66, "interface_energy_J_per_m2": 0.24, "rough_electron_barriers_at_the_semiconductors_upper_and_lower_faces_from_the_field_in_its_middle_eV": [1.13, 1.03], "k_mesh": [4, 2, 1], "largest_force_eV_per_angstrom": 0.056, "relaxation_settled": true, "thickest_mixed_layer_angstrom": 2.0, "contact_atoms": 54, "contact_atoms_over_3.6_angstrom_from_the_semiconductors": 38, "structure_from_the_learned_potential": {"lattice_angstrom": [[4.015, 5.667, 0.0], [-12.044, 5.667, 0.0], [5.536, 1.986, 41.398]], "species": ["In", "In", "In", "In", "In", "In", "In", "In", "In", "In", "In", "In", "In", "In", "In", "In", "In", "As", "As", "As", "In", "As", "As", "As", "As", "Ga", "Ga", "Ga", "Ga", "Al", "Al", "Al", "Al", "As", "As", "As", "As", "Ga", "As", "Ga", "As", "Ga", "As", "Ga", "As", "Al", "Al", "Al", "Al", "As", "As", "As", "As", "Ga", "As", "Ga", "As", "Ga", "As", "Ga", "As", "Al", "Al", "Al", "Al", "As", "As", "As", "As", "Ga", "As", "Ga", "As", "Ga", "As", "Ga", "As", "Al", "Al", "Al", "Al", "As", "As", "As", "As", "Ga", "As", "Ga", "As", "Ga", "As", "Ga", "As", "As", "As", "As", "As", "Al", "Al", "Al", "Al", "Ga", "Ga", "Ga", "Ga", "As", "As", "As", "As", "As", "Al", "As", "As", "Al", "In", "As", "In", "In", "As", "As", "In", "In", "In", "In", "In", "In", "In", "In", "In", "In", "In", "In", "In", "In", "In", "In", "In", "In", "In", "In", "In", "In", "In", "In", "In", "In", "In", "In", "In", "In", "In", "In", "In"], "cartesian_positions_angstrom": [[-6.593, 5.411, -16.435], [1.936, 3.796, -16.456], [-3.275, 8.07, -16.157], [-9.685, 6.451, -16.251], [-1.093, 4.628, -16.036], [-6.358, 8.962, -16.373], [-2.386, 1.218, -16.023], [-4.024, 3.864, -15.934], [-0.96, 7.016, -14.346], [-8.062, 10.897, -14.775], [0.055, 2.507, -14.336], [-4.652, 6.397, -14.124], [-7.803, 6.484, -13.9], [-2.478, 2.121, -12.688], [-9.823, 8.159, -12.459], [-6.028, 8.437, -12.272], [-1.772, 8.62, -12.117], [-3.669, 4.674, -12.21], [-7.948, 4.415, -12.202], [-8.087, 10.124, -12.218], [-0.729, 4.727, -12.378], [-2.042, 1.407, -10.099], [-10.031, 7.049, -10.062], [-6.021, 7.066, -10.009], [-1.946, 7.168, -9.917], [-8.019, 5.619, -10.042], [-8.055, 11.354, -10.073], [-3.952, 5.754, -10.013], [-0.016, 5.659, -9.946], [-2.026, 2.811, -8.057], [-10.023, 8.476, -8.056], [-6.032, 8.497, -8.026], [-1.991, 8.573, -7.958], [-8.04, 9.91, -8.063], [-3.985, 4.274, -8.043], [-8.044, 4.238, -8.018], [-0.001, 4.19, -8.016], [-8.029, 5.667, -6.022], [-6.022, 7.089, -6.022], [-4.015, 5.667, -6.022], [-2.007, 7.089, -6.022], [4.015, 5.667, -6.022], [-10.037, 7.089, -6.022], [0.0, 5.667, -6.022], [-2.007, 1.422, -6.022], [-6.022, 8.5, -4.015], [-6.022, 2.833, -4.015], [2.007, 2.833, -4.015], [-2.007, 2.833, -4.015], [-8.029, 4.245, -4.015], [-4.015, 4.245, -4.015], [-8.029, 9.911, -4.015], [0.0, 4.245, -4.015], [-8.029, 5.667, -2.007], [-6.022, 7.089, -2.007], [-4.015, 5.667, -2.007], [-2.007, 7.089, -2.007], [4.015, 5.667, -2.007], [-10.037, 7.089, -2.007], [0.0, 5.667, -2.007], [-2.007, 1.422, -2.007], [-6.022, 8.5, 0.0], [-6.022, 2.833, 0.0], [-10.037, 8.5, 0.0], [-2.007, 2.833, 0.0], [-8.029, 4.245, 0.0], [-4.015, 4.245, 0.0], [-8.029, 9.911, 0.0], [0.0, 4.245, 0.0], [-8.029, 5.667, 2.007], [-6.022, 7.089, 2.007], [-4.015, 5.667, 2.007], [-2.007, 7.089, 2.007], [4.015, 5.667, 2.007], [-10.037, 7.089, 2.007], [0.0, 5.667, 2.007], [-2.007, 1.422, 2.007], [-6.022, 8.5, 4.015], [-6.022, 2.833, 4.015], [-10.037, 8.5, 4.015], [-2.007, 2.833, 4.015], [-8.029, 4.245, 4.015], [-4.015, 4.245, 4.015], [-8.029, 9.911, 4.015], [0.0, 4.245, 4.015], [-8.029, 5.667, 6.022], [-6.022, 7.089, 6.022], [-4.015, 5.667, 6.022], [-2.007, 7.089, 6.022], [4.015, 5.667, 6.022], [-10.037, 7.089, 6.022], [0.0, 5.667, 6.022], [-2.007, 1.422, 6.022], [-4.019, 4.232, 8.016], [-8.033, 4.231, 8.036], [-8.032, 9.925, 8.048], [-0.0, 4.241, 8.029], [-6.032, 8.506, 8.023], [-2.013, 8.49, 8.034], [-10.029, 8.508, 8.034], [-2.01, 2.836, 8.024], [-4.023, 5.645, 10.024], [-8.031, 11.383, 10.04], [-0.007, 5.683, 10.022], [-8.03, 5.659, 10.045], [-6.024, 7.046, 9.989], [-10.013, 7.082, 10.036], [-2.028, 7.079, 10.041], [-2.022, 1.446, 10.038], [-4.057, 4.253, 12.035], [-2.014, 8.5, 12.04], [-0.123, 4.315, 12.044], [-8.0, 10.157, 12.14], [-2.067, 2.868, 12.037], [-5.991, 8.482, 12.171], [-7.91, 4.349, 12.126], [-10.039, 8.505, 12.257], [-4.176, 5.546, 14.381], [-2.157, 7.328, 14.193], [-1.998, 1.718, 14.183], [-0.053, 5.729, 14.254], [-7.796, 11.605, 14.365], [-6.408, 7.471, 14.797], [-9.472, 7.602, 14.943], [-7.955, 4.882, 14.788], [-2.752, 3.469, 16.074], [-1.942, 8.713, 16.51], [-8.529, 9.851, 16.724], [0.271, 4.246, 16.71], [-0.385, 1.483, 17.65], [-5.827, 5.944, 17.424], [-5.449, 9.2, 17.021], [-2.642, 6.023, 17.762], [-9.136, 6.554, 17.708], [0.423, 7.001, 17.993], [2.178, 6.998, 20.518], [1.701, 3.979, 19.509], [-6.795, 12.089, 20.273], [-1.228, 7.778, 20.383], [-1.289, 4.355, 20.069], [-4.248, 8.334, 19.714], [-4.39, 5.054, 20.175], [-7.378, 8.95, 19.595], [-7.493, 5.668, 20.13], [-3.136, 3.032, 22.81], [0.408, 5.489, 22.55], [0.068, 2.519, 22.83], [-2.332, 9.484, 22.76], [-2.759, 6.224, 22.624], [-5.457, 10.014, 22.337], [-5.787, 7.002, 22.433], [-8.493, 10.63, 22.709], [-8.852, 7.605, 22.378]]}, "structure_relaxed_in_r2scan": {"lattice_angstrom": [[4.015, 5.667, 0.0], [-12.044, 5.667, 0.0], [5.479, 1.446, 41.504]], "species": ["In", "In", "In", "In", "In", "In", "In", "In", "In", "In", "In", "In", "In", "In", "In", "In", "In", "As", "As", "As", "In", "As", "As", "As", "As", "Ga", "Ga", "Ga", "Ga", "Al", "Al", "Al", "Al", "As", "As", "As", "As", "Ga", "As", "Ga", "As", "Ga", "As", "Ga", "As", "Al", "Al", "Al", "Al", "As", "As", "As", "As", "Ga", "As", "Ga", "As", "Ga", "As", "Ga", "As", "Al", "Al", "Al", "Al", "As", "As", "As", "As", "Ga", "As", "Ga", "As", "Ga", "As", "Ga", "As", "Al", "Al", "Al", "Al", "As", "As", "As", "As", "Ga", "As", "Ga", "As", "Ga", "As", "Ga", "As", "As", "As", "As", "As", "Al", "Al", "Al", "Al", "Ga", "Ga", "Ga", "Ga", "As", "As", "As", "As", "As", "Al", "As", "As", "Al", "In", "As", "In", "In", "As", "As", "In", "In", "In", "In", "In", "In", "In", "In", "In", "In", "In", "In", "In", "In", "In", "In", "In", "In", "In", "In", "In", "In", "In", "In", "In", "In", "In", "In", "In", "In", "In", "In", "In"], "cartesian_positions_angstrom": [[-6.667, 5.402, -16.442], [1.998, 3.929, -16.446], [-3.256, 8.058, -16.111], [-9.725, 6.606, -16.346], [-1.058, 4.619, -16.145], [-6.157, 9.118, -16.274], [-2.289, 1.402, -15.886], [-4.077, 3.919, -16.112], [-0.99, 6.995, -14.436], [-8.013, 10.908, -14.712], [0.176, 2.565, -14.394], [-4.718, 6.359, -14.144], [-7.861, 6.421, -13.904], [-2.443, 2.074, -12.728], [-9.802, 8.114, -12.432], [-6.053, 8.386, -12.261], [-1.786, 8.564, -12.132], [-3.708, 4.635, -12.226], [-7.975, 4.357, -12.188], [-8.08, 10.102, -12.166], [-0.743, 4.718, -12.426], [-2.047, 1.415, -10.115], [-10.041, 7.039, -10.02], [-6.044, 7.03, -9.981], [-1.963, 7.138, -9.91], [-8.038, 5.588, -10.035], [-8.062, 11.352, -10.048], [-3.97, 5.73, -10.023], [-0.024, 5.636, -9.981], [-2.033, 2.814, -8.062], [-10.03, 8.484, -8.041], [-6.044, 8.49, -8.028], [-1.998, 8.562, -7.965], [-8.043, 9.914, -8.047], [-3.996, 4.271, -8.038], [-8.052, 4.228, -8.007], [-0.009, 4.199, -8.012], [-8.029, 5.667, -6.022], [-6.022, 7.089, -6.022], [-4.015, 5.667, -6.022], [-2.007, 7.089, -6.022], [4.015, 5.667, -6.022], [-10.037, 7.089, -6.022], [0.0, 5.667, -6.022], [-2.007, 1.422, -6.022], [-6.022, 8.5, -4.015], [-6.022, 2.833, -4.015], [2.007, 2.833, -4.015], [-2.007, 2.833, -4.015], [-8.029, 4.245, -4.015], [-4.015, 4.245, -4.015], [-8.029, 9.911, -4.015], [0.0, 4.245, -4.015], [-8.029, 5.667, -2.007], [-6.022, 7.089, -2.007], [-4.015, 5.667, -2.007], [-2.007, 7.089, -2.007], [4.015, 5.667, -2.007], [-10.037, 7.089, -2.007], [0.0, 5.667, -2.007], [-2.007, 1.422, -2.007], [-6.022, 8.5, 0.0], [-6.022, 2.833, 0.0], [-10.037, 8.5, 0.0], [-2.007, 2.833, 0.0], [-8.029, 4.245, 0.0], [-4.015, 4.245, 0.0], [-8.029, 9.911, 0.0], [0.0, 4.245, 0.0], [-8.029, 5.667, 2.007], [-6.022, 7.089, 2.007], [-4.015, 5.667, 2.007], [-2.007, 7.089, 2.007], [4.015, 5.667, 2.007], [-10.037, 7.089, 2.007], [0.0, 5.667, 2.007], [-2.007, 1.422, 2.007], [-6.022, 8.5, 4.015], [-6.022, 2.833, 4.015], [-10.037, 8.5, 4.015], [-2.007, 2.833, 4.015], [-8.029, 4.245, 4.015], [-4.015, 4.245, 4.015], [-8.029, 9.911, 4.015], [0.0, 4.245, 4.015], [-8.029, 5.667, 6.022], [-6.022, 7.089, 6.022], [-4.015, 5.667, 6.022], [-2.007, 7.089, 6.022], [4.015, 5.667, 6.022], [-10.037, 7.089, 6.022], [0.0, 5.667, 6.022], [-2.007, 1.422, 6.022], [-4.023, 4.245, 8.014], [-8.044, 4.242, 8.038], [-8.036, 9.937, 8.043], [-0.005, 4.265, 8.034], [-6.04, 8.512, 8.02], [-2.021, 8.504, 8.029], [-10.038, 8.522, 8.029], [-2.013, 2.849, 8.02], [-4.024, 5.669, 10.009], [-8.039, 11.401, 10.022], [-0.018, 5.724, 10.016], [-8.057, 5.664, 10.047], [-6.042, 7.04, 9.971], [-10.024, 7.098, 10.025], [-2.042, 7.115, 10.043], [-2.025, 1.467, 10.037], [-4.073, 4.284, 12.016], [-2.035, 8.543, 12.048], [-0.126, 4.35, 12.024], [-8.009, 10.168, 12.119], [-2.074, 2.907, 12.03], [-6.006, 8.476, 12.152], [-7.945, 4.39, 12.166], [-10.055, 8.516, 12.259], [-4.128, 5.566, 14.371], [-2.133, 7.331, 14.172], [-1.971, 1.756, 14.173], [-0.012, 5.759, 14.247], [-7.798, 11.554, 14.39], [-6.566, 7.372, 14.728], [-9.622, 7.767, 15.009], [-8.22, 4.898, 14.845], [-2.719, 3.423, 16.145], [-2.077, 8.587, 16.552], [-8.398, 9.831, 16.774], [0.322, 4.306, 16.757], [-0.483, 1.511, 17.643], [-5.783, 5.776, 17.182], [-5.389, 8.908, 17.005], [-2.643, 5.942, 17.778], [-9.377, 6.38, 17.657], [0.334, 7.055, 18.062], [2.201, 7.093, 20.511], [1.728, 3.925, 19.485], [-6.784, 12.194, 20.336], [-1.068, 8.186, 20.426], [-1.33, 4.478, 20.154], [-4.02, 8.566, 19.678], [-4.466, 5.484, 20.146], [-7.236, 9.12, 19.534], [-7.471, 6.027, 20.006], [-3.144, 2.744, 22.949], [0.636, 5.223, 22.387], [0.106, 2.272, 22.982], [-2.245, 9.241, 23.008], [-2.643, 6.076, 22.554], [-5.268, 9.857, 22.217], [-5.824, 6.796, 22.713], [-8.336, 10.335, 22.642], [-8.831, 7.318, 22.64]]}}], "notes_on_the_results": {"notes": ["in cells 1, 2, 3 and 4 the two interfaces together are rich in the semiconductor's anions, as the search could choose among a face's endings and add atoms; a real contact with fewer to draw on could have another barrier", "in 1 of its 4 cells the two crystals have mixed, so the interface isn't abrupt: the barrier there is that of the mixed layer found, and not of the contact's own crystal and face, and the interface energy includes the heat of that reaction, as far as this thin cell and short search let it go", "the search could add or remove atoms at the chemical potentials given, as if from a reservoir, and the interface energy includes what that gained; had the two crystals been their only source, with pure elements left over or the alloy's proportions shifted, the same cells would give 0.54 J/m², or less if those elements reacted in turn", "in cell 2 the thin contact has sheared, changed its structure or lost its order, as most atoms in its middle have left its crystal's sites, and the interface energy includes what that gained", "the learned potential has this contact's own cell up to 4% from r²SCAN's, so its choice of cells, and the strain energy that the interface energy rests on, are less sure"]}, "run_times": ["structure search with the learned potential PET-MAD, 8 runs (74 to 160 atoms): 234 to 919 s each on 16 vCPUs (AMD EPYC, Intel Xeon).", "r²SCAN relaxation in our DFT code, 4 runs (74 to 153 atoms): 53 to 453 s each on 16 vCPUs (AMD EPYC).", "r²SCAN single point in our DFT code (74 atoms): 250 s on 16 vCPUs (AMD EPYC).", "r²SCAN single point in our DFT code, 2 runs (80 to 121 atoms): 206 to 235 s each on 16 vCPUs (AMD EPYC, Intel Xeon).", "r²SCAN single point in our DFT code (153 atoms): 168 s on 60 vCPUs (AMD EPYC)."]}